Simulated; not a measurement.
{"formula": "Ba2PdAuP2", "space_group": "P-6m2", "property": "Bader charges", "method": {"name": "r²SCAN+rVV10, with Bader's analysis of the density", "program": "our DFT code", "known_error": "In our tests on over 100 crystals, our DFT code's and VASP's mean charges of an element differed by 0.01 e in the median, and by about 0.3 e at most, in perchlorates, where our DFT code's match a calculation with all the electrons."}, "notes": ["Sites are numbered by element in the order of the structure's list, and are given only where an element's atoms differ by 0.05 e or more.", "A Bader charge is not an oxidation state: in a salt it's usually smaller, and in an alloy it also counts how the atoms share the space.", "Our own script averages the atoms' charges, and gives any maximum of the density on a bond between two like atoms of a non-metal or metalloid to those atoms.", "Electrons between the atoms, as in an electride, count as an atom's unless the density has a maximum there.", "The values leave out spin–orbit coupling."], "values": {"mean_charges_e": {"Ba": 1.33, "Pd": -0.46, "Au": -0.53, "P": -0.83}, "charges_of_unlike_sites_e": {"P1": -0.7, "P2": -0.97}, "mean_basin_volumes_Å3": {"Ba": 25.6, "Pd": 22.7, "Au": 25.7, "P": 24.3}}, "structure": {"cell": {"a": 4.291, "c": 9.301}, "sites": [["Ba", "2g", 0, 0, 0.2412], ["Pd", "1c", "1/3", "2/3", 0], ["Au", "1f", "2/3", "1/3", 0.5], ["P", "1d", "1/3", "2/3", 0.5], ["P", "1e", "2/3", "1/3", 0]], "relaxed_in": "r²SCAN+rVV10", "starting_structure": "a calculated one from the Open Quantum Materials Database"}, "ground_state": {"method": "r²SCAN+rVV10", "program": "our DFT code", "energy_above_hull_meV_per_atom": 11, "magnetic_order": "none"}, "run_times": {"this_property": ["Our DFT code, r²SCAN+rVV10 single point with Bader charges (6 atoms, 864 k-points): 26 s on 4 vCPUs (AMD EPYC)."]}}